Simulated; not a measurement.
{"formula": "Ca3SiO5", "space_group": "R3m", "property": "infrared spectrum", "method": {"name": "r²SCAN, from the harmonic vibrations at Γ and the Born charges", "program": "dft", "known_error": "In our tests of r²SCAN on 200 measured infrared and Raman lines of 41 crystals, half of the frequencies were within 1.6% and nine in ten within 7%, soft ones worst, but no intensity was compared with a measurement."}, "notes": ["By symmetry, the optical modes are 20A1 + 26E, seen in both Raman and infrared spectra; and 6A2, seen in neither.", "Only a few kinds of bond are examined in naming a mode's motion, so it may also stretch others.", "The lines are at their harmonic, transverse frequencies, and a negative one is imaginary. Stability away from Γ wasn't calculated. Intensities are areas, averaged over directions and for a mole of the formula as it's written. A relative one has the largest as 100, and is null where symmetry forbids the line. Brackets give the direction of the field that is absorbed. Only the main shares of the kinetic energy are given.", "The remaining notes are on the crystal's structure and ground state.", "A crystal with this formula and space group has been made, but this one began from another, predicted structure, and needn't have the same arrangement of atoms.", "The gap in r²SCAN is typically 20 to 30% too narrow, by our tests."], "caution": "Some of these results are doubtful; see the notes after them.", "structure": {"cell": {"a": 7.098, "c": 25.669}, "sites": [["Ca", "9b", 0.1509, 0.8491, 0], ["Ca", "9b", 0.1728, 0.8272, 0.7697], ["Ca", "9b", 0.1739, 0.8261, 0.5475], ["Si", "3a", 0, 0, 0.2243], ["Si", "3a", 0, 0, 0.44], ["Si", "3a", 0, 0, 0.6598], ["O", "3a", 0, 0, 0.0568], ["O", "3a", 0, 0, 0.2891], ["O", "3a", 0, 0, 0.5028], ["O", "3a", 0, 0, 0.5968], ["O", "3a", 0, 0, 0.8099], ["O", "3a", 0, 0, 0.938], ["O", "9b", 0.1249, 0.8751, 0.6805], ["O", "9b", 0.2081, 0.7919, 0.0865], ["O", "9b", 0.2084, 0.7916, 0.8685]], "relaxed_in": "r²SCAN", "starting_structure": "a calculated one from the Materials Project"}, "values": {"infrared_active_lines": 46, "strongest_line_cm-1": null, "as_calculated_for_the_unstable_structure": {"strongest_line_cm-1": 960, "its_intensity_km_per_mol": 890, "total_intensity_km_per_mol": 5964, "highest_polar_longitudinal_frequency_cm-1": 1025, "lines": [{"frequency_cm-1": -58, "symmetry": "E (⊥ c)", "relative_intensity": 0, "raman_active": true, "kinetic_energy": "O 62%, Ca 37%", "motion": "turns SiO₄ groups"}, {"frequency_cm-1": -38, "symmetry": "A2", "relative_intensity": null, "raman_active": false, "kinetic_energy": "O 57%, Ca 43%", "motion": "turns SiO₄ groups"}, {"frequency_cm-1": 87, "symmetry": "E (⊥ c)", "relative_intensity": 3, "raman_active": true, "kinetic_energy": "Ca 74%, O 25%"}, {"frequency_cm-1": 116, "symmetry": "A2", "relative_intensity": null, "raman_active": false, "kinetic_energy": "Ca 56%, O 44%"}, {"frequency_cm-1": 141, "symmetry": "E (⊥ c)", "relative_intensity": 2, "raman_active": true, "kinetic_energy": "Ca 72%, O 26%"}, {"frequency_cm-1": 147, "symmetry": "A1 (∥ c)", "relative_intensity": 13, "raman_active": true, "kinetic_energy": "O 59%, Si 23%, Ca 18%", "motion": "shifts SiO₄ groups"}, {"frequency_cm-1": 158, "symmetry": "E (⊥ c)", "relative_intensity": 3, "raman_active": true, "kinetic_energy": "Ca 48%, O 43%"}, {"frequency_cm-1": 159, "symmetry": "E (⊥ c)", "relative_intensity": 1, "raman_active": true, "kinetic_energy": "O 53%, Ca 42%"}, {"frequency_cm-1": 168, "symmetry": "E (⊥ c)", "relative_intensity": 1, "raman_active": true, "kinetic_energy": "O 67%, Ca 31%", "motion": "turns SiO₄ groups"}, {"frequency_cm-1": 170, "symmetry": "A2", "relative_intensity": null, "raman_active": false, "kinetic_energy": "Ca 55%, O 45%"}, {"frequency_cm-1": 182, "symmetry": "E (⊥ c)", "relative_intensity": 16, "raman_active": true, "kinetic_energy": "Ca 79%"}, {"frequency_cm-1": 185, "symmetry": "A1 (∥ c)", "relative_intensity": 49, "raman_active": true, "kinetic_energy": "Ca 65%, O 30%"}, {"frequency_cm-1": 198, "symmetry": "E (⊥ c)", "relative_intensity": 0, "raman_active": true, "kinetic_energy": "Ca 59%, O 27%"}, {"frequency_cm-1": 205, "symmetry": "E (⊥ c)", "relative_intensity": 0, "raman_active": true, "kinetic_energy": "Ca 47%, O 38%, Si 15%"}, {"frequency_cm-1": 223, "symmetry": "E (⊥ c)", "relative_intensity": 38, "raman_active": true, "kinetic_energy": "Ca 56%, O 41%"}, {"frequency_cm-1": 233, "symmetry": "A1 (∥ c)", "relative_intensity": 1, "raman_active": true, "kinetic_energy": "O 65%, Ca 20%, Si 16%"}, {"frequency_cm-1": 241, "symmetry": "A1 (∥ c)", "relative_intensity": 2, "raman_active": true, "kinetic_energy": "Ca 72%, O 16%"}, {"frequency_cm-1": 251, "symmetry": "E (⊥ c)", "relative_intensity": 20, "raman_active": true, "kinetic_energy": "Ca 75%, O 19%"}, {"frequency_cm-1": 252, "symmetry": "A2", "relative_intensity": null, "raman_active": false, "kinetic_energy": "Ca 55%, O 45%"}, {"frequency_cm-1": 260, "symmetry": "A1 (∥ c)", "relative_intensity": 2, "raman_active": true, "kinetic_energy": "Ca 48%, O 36%, Si 16%"}, {"frequency_cm-1": 272, "symmetry": "A1 (∥ c)", "relative_intensity": 8, "raman_active": true, "kinetic_energy": "Ca 71%, O 24%"}, {"frequency_cm-1": 277, "symmetry": "A2", "relative_intensity": null, "raman_active": false, "kinetic_energy": "O 54%, Ca 46%"}, {"frequency_cm-1": 282, "symmetry": "A1 (∥ c)", "relative_intensity": 19, "raman_active": true, "kinetic_energy": "O 48%, Ca 43%"}, {"frequency_cm-1": 284, "symmetry": "E (⊥ c)", "relative_intensity": 23, "raman_active": true, "kinetic_energy": "Ca 64%, O 33%"}, {"frequency_cm-1": 291, "symmetry": "A2", "relative_intensity": null, "raman_active": false, "kinetic_energy": "O 55%, Ca 45%"}, {"frequency_cm-1": 295, "symmetry": "E (⊥ c)", "relative_intensity": 0, "raman_active": true, "kinetic_energy": "O 48%, Ca 46%"}, {"frequency_cm-1": 302, "symmetry": "E (⊥ c)", "relative_intensity": 0, "raman_active": true, "kinetic_energy": "O 78%, Ca 19%"}, {"frequency_cm-1": 303, "symmetry": "A1 (∥ c)", "relative_intensity": 13, "raman_active": true, "kinetic_energy": "Ca 71%, O 28%"}, {"frequency_cm-1": 317, "symmetry": "E (⊥ c)", "relative_intensity": 61, "raman_active": true, "kinetic_energy": "Ca 59%, O 40%"}, {"frequency_cm-1": 337, "symmetry": "A1 (∥ c)", "relative_intensity": 2, "raman_active": true, "kinetic_energy": "Ca 71%, O 29%"}, {"frequency_cm-1": 338, "symmetry": "E (⊥ c)", "relative_intensity": 38, "raman_active": true, "kinetic_energy": "O 83%, Ca 16%"}, {"frequency_cm-1": 374, "symmetry": "E (⊥ c)", "relative_intensity": 0, "raman_active": true, "kinetic_energy": "O 97%", "motion": "bends SiO₄ groups"}, {"frequency_cm-1": 375, "symmetry": "A1 (∥ c)", "relative_intensity": 4, "raman_active": true, "kinetic_energy": "O 62%, Ca 34%"}, {"frequency_cm-1": 397, "symmetry": "E (⊥ c)", "relative_intensity": 0, "raman_active": true, "kinetic_energy": "O 98%", "motion": "bends SiO₄ groups"}, {"frequency_cm-1": 426, "symmetry": "E (⊥ c)", "relative_intensity": 8, "raman_active": true, "kinetic_energy": "O 93%", "motion": "bends SiO₄ groups"}, {"frequency_cm-1": 427, "symmetry": "A1 (∥ c)", "relative_intensity": 0, "raman_active": true, "kinetic_energy": "O 76%, Ca 19%"}, {"frequency_cm-1": 453, "symmetry": "E (⊥ c)", "relative_intensity": 19, "raman_active": true, "kinetic_energy": "O 96%"}, {"frequency_cm-1": 499, "symmetry": "A1 (∥ c)", "relative_intensity": 11, "raman_active": true, "kinetic_energy": "O 72%, Si 25%", "motion": "bends SiO₄ groups"}, {"frequency_cm-1": 513, "symmetry": "E (⊥ c)", "relative_intensity": 33, "raman_active": true, "kinetic_energy": "O 70%, Si 27%", "motion": "bends SiO₄ groups"}, {"frequency_cm-1": 535, "symmetry": "A1 (∥ c)", "relative_intensity": 2, "raman_active": true, "kinetic_energy": "O 71%, Si 27%", "motion": "bends SiO₄ groups"}, {"frequency_cm-1": 537, "symmetry": "E (⊥ c)", "relative_intensity": 0, "raman_active": true, "kinetic_energy": "O 70%, Si 26%", "motion": "bends SiO₄ groups"}, {"frequency_cm-1": 542, "symmetry": "E (⊥ c)", "relative_intensity": 9, "raman_active": true, "kinetic_energy": "O 70%, Si 27%", "motion": "bends SiO₄ groups"}, {"frequency_cm-1": 546, "symmetry": "A1 (∥ c)", "relative_intensity": 7, "raman_active": true, "kinetic_energy": "O 77%, Si 16%", "motion": "bends SiO₄ groups"}, {"frequency_cm-1": 806, "symmetry": "A1 (∥ c)", "relative_intensity": 7, "raman_active": true, "kinetic_energy": "O 87%", "motion": "stretches Si–O"}, {"frequency_cm-1": 878, "symmetry": "A1 (∥ c)", "relative_intensity": 17, "raman_active": true, "kinetic_energy": "O 73%, Si 27%", "motion": "stretches Si–O"}, {"frequency_cm-1": 884, "symmetry": "A1 (∥ c)", "relative_intensity": 3, "raman_active": true, "kinetic_energy": "O 94%", "motion": "stretches Si–O"}, {"frequency_cm-1": 893, "symmetry": "E (⊥ c)", "relative_intensity": 70, "raman_active": true, "kinetic_energy": "O 56%, Si 43%", "motion": "stretches Si–O antisymmetrically"}, {"frequency_cm-1": 899, "symmetry": "A1 (∥ c)", "relative_intensity": 0, "raman_active": true, "kinetic_energy": "O 99%", "motion": "stretches Si–O symmetrically"}, {"frequency_cm-1": 939, "symmetry": "A1 (∥ c)", "relative_intensity": 53, "raman_active": true, "kinetic_energy": "O 56%, Si 44%", "motion": "stretches Si–O antisymmetrically"}, {"frequency_cm-1": 940, "symmetry": "E (⊥ c)", "relative_intensity": 7, "raman_active": true, "kinetic_energy": "O 59%, Si 41%", "motion": "stretches Si–O antisymmetrically"}, {"frequency_cm-1": 960, "symmetry": "E (⊥ c)", "relative_intensity": 100, "raman_active": true, "kinetic_energy": "O 60%, Si 40%", "motion": "stretches Si–O antisymmetrically"}, {"frequency_cm-1": 1025, "symmetry": "A1 (∥ c)", "relative_intensity": 0, "raman_active": true, "kinetic_energy": "O 64%, Si 36%", "motion": "stretches Si–O antisymmetrically"}]}}, "ground_state": {"method": "r²SCAN", "program": "dft", "energy_above_hull_meV_per_atom": 64, "magnetic_order": "none"}, "notes_on_the_results": {"notes": ["No line or strength counts as a value, since the structure is unstable.", "The Born charges, as means over directions and each element's atoms, are 2.33 for Ca, 3.00 for Si and −2.00 for O. A line's dipole needn't follow from the mean Born charges, since their principal values run from −2.70 to −1.52 for O.", "An imaginary frequency means that in r²SCAN the crystal would distort along that vibration. Moving the atoms along the vibration at 58i cm⁻¹ would lower the space group to Cm, or further, depending on how its components are combined.", "The remaining notes are on the crystal's structure and ground state.", "Another structure of this formula, one from the Materials Project in space group P-1, lies 49 meV per atom below the crystal."]}, "run_times": {"this_property": ["r²SCAN DFPT Γ-point phonons, permittivity and Born charges with their ground state (27 atoms, 25 k-points, further k-points of its own for the field's response): 39 s on 16 vCPUs (AMD EPYC)."]}}